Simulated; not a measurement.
{"formula": "BaAuSi", "space_group": "P-6m2", "property": "relaxed structure and formation energy", "method": {"name": "r²SCAN", "program": "our DFT code", "known_error": "On alloys and other crystals with few anions or none in our tests, it missed measured formation enthalpies by 0.05 eV per atom and volumes by 1.5% on average. Its competing phases and elements may have used any of our builds. Put on one zero, their energies agreed within 0.13 meV per atom in nine of ten, but about one magnetic run in fifty ended in another state."}, "notes": ["A learned potential took the relaxation's first steps, and DFT finished it. No distortion of lower symmetry was looked for, except any that an order of spins or orbitals brings, so the crystal may be unstable against one.", "The values with spin–orbit coupling rest on a further run, with no atom moved. All the others leave it out. In our tests on six compounds, our DFT code and VASP differed by 0.01 eV per atom on average in the coupling's effect on the formation energy.", "The hull is built from a list of measured and predicted phases of these elements, in the same method. Most of those were relaxed by a learned potential and then loosely by DFT, which in a few left the potential's cell as it was.", "In our tests the cohesive energies of 22 transition metals missed by 0.4 eV per atom on average, and a compound carries its elements' errors in proportion.", "The states at the Fermi level are averaged over about 0.1 eV.", "The formation energy is relative to bcc Ba, fcc Au and diamond Si.", "The relaxed crystal is itself among the listed phases, one from the Materials Project."], "structure": {"cell": {"a": 4.332, "c": 5.023}, "sites": [["Ba", "1a", 0, 0, 0], ["Au", "1d", "1/3", "2/3", 0.5], ["Si", "1f", "2/3", "1/3", 0.5]], "relaxed_in": "r²SCAN", "before_relaxation": {"source": "a calculated one from the Materials Project", "space_group": "P-6m2", "cell": {"a": 4.322, "c": 5.07}, "sites": [["Ba", "1a", 0, 0, 0], ["Au", "1d", "1/3", "2/3", 0.5], ["Si", "1f", "2/3", "1/3", 0.5]]}}, "values": {"formation_energy_eV_per_atom": -0.663, "energy_above_hull_meV_per_atom": 48, "cohesive_energy_eV_per_atom": 4.04, "band_gap_eV": 0.0, "states_at_fermi_level_per_eV_per_atom": 0.64, "unenhanced_sommerfeld_coefficient_mJ_per_K2_per_mol_of_atoms": 1.51, "density_g_per_cm3": 7.37, "volume_Å3_per_atom": 27.21, "magnetic_order": "none", "formation_energy_with_spin_orbit_eV_per_atom": -0.684, "band_gap_with_spin_orbit_eV": 0.0, "states_at_fermi_level_with_spin_orbit_per_eV_per_atom": 0.75, "dimensions_of_bonding": 3, "is_polar": false, "nearest_neighbours_Å": {"Au–Si": 2.5, "Ba–Au": 3.54}, "neighbours": {"Ba": "6 Au at 3.54 Å, 6 Si at 3.54 Å and 6 Ba at 4.33 Å", "Au": "3 Si at 2.50 Å and 6 Ba at 3.54 Å", "Si": "3 Au at 2.50 Å and 6 Ba at 3.54 Å"}, "lowest_mixture_of_other_formulas": [{"formula": "Ba2AuSi3", "space_group": "Fddd", "share_of_atoms": 0.667, "formation_energy_eV_per_atom": -0.658, "structure_is_by_analogy": true}, {"formula": "BaAu2", "space_group": "P6/mmm", "share_of_atoms": 0.333, "formation_energy_eV_per_atom": -0.816, "structure_is_from": "the Materials Project"}], "energy_above_that_mixture_meV_per_atom": 48}, "notes_on_the_results": {"notes": ["Another structure of this formula, one from Alexandria in space group P2_13, lies 35 meV per atom below the crystal. That structure has a formation energy of −0.698 eV per atom and 26.5 Å³ per atom, and is listed with 12 atoms in its primitive cell. On its own mesh of k-points, that structure's gap is zero in r²SCAN.", "No lower state came from starting with parallel or opposed spins."]}, "run_times": {"relaxation_and_ground_state": ["The learned potential PET-MAD, first guess at the structure, which DFT may not use (3 atoms): 12 s on 4 vCPUs (Intel Xeon).", "Our DFT code, r²SCAN single point, 7 runs: from 4 s (3 atoms, 8×8×8 k-mesh, light settings) to 14 s (3 atoms, 448 k-points, spin-polarised, light settings) on 4 vCPUs (Intel Xeon), summing to 63 s.", "Our DFT code, r²SCAN single point (6 atoms, 256 k-points, spin-polarised, light settings): 10 s on 16 vCPUs (AMD EPYC).", "Our DFT code, r²SCAN single point (6 atoms, 224 k-points, spin-polarised, light settings): 3 s on one H100 GPU.", "Our DFT code, r²SCAN relaxation (3 atoms, 648 k-points, 5 steps): 7 s on 4 vCPUs (AMD EPYC 9R45).", "Our DFT code, r²SCAN relaxation (3 atoms, 2,925 k-points, 4 steps): 8 s on 16 vCPUs (AMD EPYC).", "Our DFT code, r²SCAN single point with band energies (3 atoms, 648 k-points, bands at 209 k-points): 17 s on 4 vCPUs (Intel Xeon Platinum 8259CL).", "Our DFT code, r²SCAN single point with density of states (3 atoms, 2,028 k-points): 17 s on 4 vCPUs (AMD EPYC).", "Our DFT code, r²SCAN+SOC single point with density of states (3 atoms, 2,028 k-points): 36 s on 4 vCPUs (AMD EPYC).", "Together these used 15 vCPU-minutes and 3 s of an H100."]}}